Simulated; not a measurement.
{"formula": "CuAlSnSe4", "space_group": "Imma", "property": "spin–orbit splittings at the band edges", "method": {"name": "r²SCAN with spin–orbit coupling", "program": "dft", "known_error": "In our tests on 11 semiconductors with no atom heavier than tellurium, r²SCAN's split-off energies were typically 5% under the measured ones (in Carrier and Wei, arXiv:cond-mat/0403409), while its gaps are usually too narrow, and its spin splittings have had only one test against measurement (Sakano et al., arXiv:1205.3005)."}, "notes": ["The bands, and so the gap, were made self-consistent with spin–orbit coupling, with no atom moved.", "The crystal has an inversion, which with time reversal keeps every level twofold, so no band's spins are split.", "Coordinates of k are in the reciprocal axes of the conventional cell.", "The remaining notes are on the crystal's structure and ground state.", "r²SCAN puts Cu's and Ag's filled d levels too high, so such a compound's gap is typically 0.6 to 1.1 eV too narrow, and can close."], "values": {"r²SCAN_gap_without_the_coupling_eV": 0.31, "r²SCAN_gap_with_the_coupling_eV": 0.3, "valence_top_at": "near k = (0.23, 0.18, 0.4)", "conduction_bottom_at": "Γ", "valence_spin_splitting_meV": 0, "valence_spin_splitting_coefficient_α_eV_Å": 0, "conduction_spin_splitting_meV": 0, "conduction_spin_splitting_coefficient_α_eV_Å": 0}, "measured": ["Measured on CuAlSnSe4 (tetragonal): band gap 1.9 eV."], "structure": {"cell": {"a": 7.561, "b": 7.682, "c": 10.759}, "sites": [["Cu", "4e", 0, 0.25, 0.6335], ["Al", "4c", 0.25, 0.25, 0.25], ["Sn", "4a", 0, 0, 0], ["Se", "8h", 0, 0.0202, 0.2498], ["Se", "8i", 0.2485, 0.25, 0.4907]], "relaxed_in": "r²SCAN", "starting_structure": "a calculated one from the Alexandria database"}, "ground_state": {"method": "r²SCAN", "program": "dft", "energy_above_hull_meV_per_atom": 17, "magnetic_order": "none"}, "notes_on_the_results": {"notes": ["Without the coupling, neither edge is a threefold level that lies clear of the other bands, so no split-off energy is given.", "The remaining notes are on the crystal's structure and ground state.", "Another structure of this formula, one from the Materials Project in space group I-4, lies 12 meV per atom below the crystal."]}, "run_times": {"this_property": ["r²SCAN+SOC single point with band energies (14 atoms, 48 k-points, with a search for the band edges over many further k-points): 91 s on 16 vCPUs (Intel Xeon)."]}}